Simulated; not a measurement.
{"formula": "SbAsS3", "space_group": "Pnma", "property": "electric field gradients and quadrupole couplings", "method": {"name": "r²SCAN+rVV10", "program": "dft", "known_error": "In our tests on 74 crystals, 83 quadrupole couplings of various elements lay typically 10% from the measured ones, and within 25% four times in five, though small ones can be far off."}, "notes": ["The gradients are for atoms at rest. Vzz is the tensor's principal value of largest size. A coupling is the size of eQVzz/h, for the isotope's tabulated quadrupole moment Q (Stone, IAEA, INDC(NDS)-0833, 2021). A site's number counts its element's sites in the structure's order.", "Spin–orbit coupling is left out, which can move the gradients at and beside Sb. In our tests it moved some heavy elements' by next to nothing, and Bi's in Bi₂Se₃ by over half.", "The remaining notes are on the crystal's structure and ground state.", "The gap in r²SCAN+rVV10 is typically 20 to 30% too narrow, by our tests."], "values": {"sites": {"Sb": {"Vzz_1e21_V_per_m2": -18.6, "asymmetry": 0.48, "isotope": "121Sb", "quadrupole_coupling_size_MHz": 245, "highest_NQR_line_MHz": 70.5}, "As": {"Vzz_1e21_V_per_m2": -13.7, "asymmetry": 0.01, "Vzz_axis": "towards a neighbouring S", "isotope": "75As", "quadrupole_coupling_size_MHz": 103, "highest_NQR_line_MHz": 51.6}, "S1": {"Vzz_1e21_V_per_m2": 8.94, "asymmetry": 0.63, "isotope": "33S", "quadrupole_coupling_size_MHz": 15.0, "highest_NQR_line_MHz": 7.99}, "S2": {"Vzz_1e21_V_per_m2": -5.31, "asymmetry": 0.33, "isotope": "33S", "quadrupole_coupling_size_MHz": 8.91, "highest_NQR_line_MHz": 4.54}, "S3": {"Vzz_1e21_V_per_m2": -13.9, "asymmetry": 0.24, "isotope": "33S", "quadrupole_coupling_size_MHz": 23.4, "highest_NQR_line_MHz": 11.8}}}, "structure": {"cell": {"a": 11.289, "b": 3.71, "c": 11.301}, "sites": [["Sb", "4c", 0.175, 0.25, 0.025], ["As", "4c", 0.0451, 0.25, 0.6256], ["S", "4c", 0.1185, 0.25, 0.4399], ["S", "4c", 0.3207, 0.25, 0.196], ["S", "4c", 0.4353, 0.25, 0.6268]], "relaxed_in": "r²SCAN+rVV10", "starting_structure": "a calculated one from the Alexandria database"}, "ground_state": {"method": "r²SCAN+rVV10", "program": "dft", "energy_above_hull_meV_per_atom": 36, "magnetic_order": "none"}, "notes_on_the_results": {"notes": ["Among the atoms of As, Vzz lies along 2 different directions.", "By Löwdin's projections, As's p orbital along the axis of Vzz holds 0.92 electrons, and the two across it 0.84 each on average. These counts move charge from anions to cations, so they compare only between sites with like neighbours, and to about 0.03 electron. In our tests an imbalance of under 0.2 electron followed the gradient poorly."]}, "run_times": {"this_property": ["r²SCAN+rVV10 single point with electric field gradients (20 atoms, 90 k-points): 10 s on 16 vCPUs (AMD EPYC).", "r²SCAN+rVV10 single point (20 atoms, 90 k-points): 13 s on 16 vCPUs (AMD EPYC).", "Together these used 6.1 vCPU-minutes."]}}